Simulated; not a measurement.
{"series": "Binding of C₃H₃N₂⁻, to give M(III) with 1 × imidazole, at a net charge of +2", "what_changes": "the element M", "about": "These values are gathered from the members' own records, and the series may have further members that aren't given here. A pair of members is compared in the methods that have both. The methods disagree on it if two put it in opposite orders, each by more than any stated margin, and it's otherwise too close to tell if one is within that margin. Signs are counted likewise. A percentage is null where the mean size is within the margin. Agreement between methods doesn't show that they're right.", "quantities": [{"quantity": "log₁₀ K of binding, with 12 outer waters", "methods_and_checks": ["Single points in def2-TZVPD and SMD water, with any CCSD(T) in a local approximation (DLPNO) and near its basis limit, on B3LYP-D4's structures and vibrations of the lowest forms that a learned potential proposed, at 25 °C. Any CCSD(T) has ωB97M-V's outer waters. All methods share their arrangements, which scatter by about 6 kJ/mol a solute, so small differences between members may be chance. Against 553 binding constants that were measured, or follow from measured constants, ωB97M-V's values with 12 outer waters were 2.5 powers of ten off on average (50% of their mean size), with a mean error of +1.8. The other methods' average misses were: PBE0-D3(BJ) 3.3, r²SCAN-D4 2.9, CCSD(T) 2.5 (on 131). Between like-charged cases that differ only in the ion or the ligand, the 2741 changes were off by 67% of their measured mean size, and 92% of the 1754 of a power of ten or more had the right sign. Within one oxidation state, the 2708 changes were off by 67% of their measured mean size, and 92% of the 1736 of a power of ten or more had the right sign. The check of ωB97M-V, whose marks were 2 powers of ten, 50% and 85%, was missed."], "members": [{"member": "Cr", "note": "[Cr(H₂O)₆]³⁺ + C₃H₃N₂⁻ ⇌ [Cr(C₃H₄N₂)(OH)(H₂O)₄]²⁺ + H₂O.", "ωB97M-V": 17.0, "PBE0-D3(BJ)": 16.1, "r²SCAN-D4": 16.0}, {"member": "Fe", "note": "[Fe(H₂O)₆]³⁺ + C₃H₃N₂⁻ ⇌ [Fe(C₃H₄N₂)(OH)(H₂O)₄]²⁺ + H₂O. Its record lists a doubt.", "ωB97M-V": 17.7, "PBE0-D3(BJ)": 16.9, "r²SCAN-D4": 17.3}, {"member": "Co", "note": "[Co(H₂O)₆]³⁺ + C₃H₃N₂⁻ ⇌ [Co(C₃H₄N₂)(OH)(H₂O)₄]²⁺ + H₂O.", "ωB97M-V": 22.4, "PBE0-D3(BJ)": 22.5, "r²SCAN-D4": 23.0, "CCSD(T)": 25.4}, {"member": "Ga", "note": "[Ga(H₂O)₆]³⁺ + C₃H₃N₂⁻ ⇌ [Ga(C₃H₄N₂)(OH)(H₂O)₄]²⁺ + H₂O.", "ωB97M-V": 18.0, "PBE0-D3(BJ)": 17.4, "r²SCAN-D4": 17.0, "CCSD(T)": 18.7}, {"member": "Ru", "note": "[Ru(H₂O)₆]³⁺ + C₃H₃N₂⁻ ⇌ [Ru(C₃H₄N₂)(OH)(H₂O)₄]²⁺ + H₂O.", "ωB97M-V": 26.4, "PBE0-D3(BJ)": 26.1, "r²SCAN-D4": 27.3}, {"member": "Rh", "note": "[Rh(H₂O)₆]³⁺ + C₃H₃N₂⁻ ⇌ [Rh(C₃H₄N₂)(OH)(H₂O)₄]²⁺ + H₂O.", "ωB97M-V": 23.9, "PBE0-D3(BJ)": 24.6, "r²SCAN-D4": 24.7, "CCSD(T)": 26.3}, {"member": "In", "note": "[In(H₂O)₆]³⁺ + C₃H₃N₂⁻ ⇌ [In(C₃H₄N₂)(OH)(H₂O)₄]²⁺ + H₂O.", "ωB97M-V": 16.5, "PBE0-D3(BJ)": 15.7, "r²SCAN-D4": 15.8, "CCSD(T)": 16.9}, {"member": "Ir", "note": "[Ir(H₂O)₆]³⁺ + C₃H₃N₂⁻ ⇌ [Ir(C₃H₄N₂)(OH)(H₂O)₄]²⁺ + H₂O.", "ωB97M-V": 24.7, "PBE0-D3(BJ)": 25.0, "r²SCAN-D4": 25.5, "CCSD(T)": 26.7}, {"member": "Au", "note": "[Au(H₂O)₄]³⁺ + C₃H₃N₂⁻ ⇌ [Au(C₃H₄N₂)(OH)(H₂O)₂]²⁺ + H₂O.", "ωB97M-V": 31.3, "PBE0-D3(BJ)": 30.4, "r²SCAN-D4": 29.1, "CCSD(T)": 34.5}, {"member": "Bi", "note": "[Bi(H₂O)₈]³⁺ + C₃H₃N₂⁻ ⇌ [Bi(C₃H₄N₂)(OH)(H₂O)₅]²⁺ + 2 H₂O.", "ωB97M-V": 16.9, "PBE0-D3(BJ)": 17.3, "r²SCAN-D4": 15.7, "CCSD(T)": 19.3}], "agreement": {"margin": 0.5, "all methods": {"on_each_member's_sign": {"agree": 10, "disagree": 0}, "on_each_pair's_order": {"agree": 38, "disagree": 1, "too_close_to_tell": 6}}, "PBE0-D3(BJ) against ωB97M-V": {"on_each_member's_sign": {"agree": 10, "disagree": 0}, "on_each_pair's_order": {"agree": 38, "disagree": 0, "too_close_to_tell": 7}, "mean_difference": -0.28, "mean_absolute_difference_as_percent_of_the_mean_size": 2.7, "mean_absolute_difference_in_changes_between_members_as_percent_of_their_mean_size": 12.3}, "r²SCAN-D4 against ωB97M-V": {"on_each_member's_sign": {"agree": 10, "disagree": 0}, "on_each_pair's_order": {"agree": 41, "disagree": 0, "too_close_to_tell": 4}, "mean_difference": -0.34, "mean_absolute_difference_as_percent_of_the_mean_size": 4.5, "mean_absolute_difference_in_changes_between_members_as_percent_of_their_mean_size": 21.4}, "CCSD(T) against ωB97M-V": {"on_each_member's_sign": {"agree": 7, "disagree": 0}, "on_each_pair's_order": {"agree": 18, "disagree": 1, "too_close_to_tell": 2}, "mean_difference": 2.01, "mean_absolute_difference_as_percent_of_the_mean_size": 9.2, "mean_absolute_difference_in_changes_between_members_as_percent_of_their_mean_size": 20.3}}}, {"quantity": "log₁₀ K of binding, with no outer waters", "methods_and_checks": ["Single points in def2-TZVPD and SMD water, with any CCSD(T) in a local approximation (DLPNO) and near its basis limit, on B3LYP-D4's structures and vibrations of the lowest forms that a learned potential proposed, at 25 °C. Each species' form was chosen by ωB97M-V, allowing for outer waters, and so needn't be its lowest without them, or in another method. Against 553 binding constants that were measured, or follow from measured constants, ωB97M-V's values with no outer waters were 9.3 powers of ten off on average (185% of their mean size), with a mean error of +9.3. The other methods' average misses were: PBE0-D3(BJ) 10.0, r²SCAN-D4 10.1, LC-ωPBE-D3(BJ) 10.4, CCSD(T) 9.1 (on 188). Between like-charged cases that differ only in the ion or the ligand, the 2741 changes were off by 121% of their measured mean size, and 93% of the 1754 of a power of ten or more had the right sign. Within one oxidation state, the 2708 changes were off by 120% of their measured mean size, and 93% of the 1736 of a power of ten or more had the right sign. The check of ωB97M-V, whose marks were 2 powers of ten, 50% and 85%, was missed."], "members": [{"member": "Cr", "note": "[Cr(H₂O)₆]³⁺ + C₃H₃N₂⁻ ⇌ [Cr(C₃H₄N₂)(OH)(H₂O)₄]²⁺ + H₂O.", "ωB97M-V": 27.8, "PBE0-D3(BJ)": 28.9, "r²SCAN-D4": 29.1, "LC-ωPBE-D3(BJ)": 30.3}, {"member": "Fe", "note": "[Fe(H₂O)₆]³⁺ + C₃H₃N₂⁻ ⇌ [Fe(C₃H₄N₂)(OH)(H₂O)₄]²⁺ + H₂O. Its record lists a doubt.", "ωB97M-V": 30.0, "PBE0-D3(BJ)": 31.2, "r²SCAN-D4": 31.7, "LC-ωPBE-D3(BJ)": 33.0}, {"member": "Co", "note": "[Co(H₂O)₆]³⁺ + C₃H₃N₂⁻ ⇌ [Co(C₃H₄N₂)(OH)(H₂O)₄]²⁺ + H₂O.", "ωB97M-V": 32.6, "PBE0-D3(BJ)": 33.8, "r²SCAN-D4": 34.1, "LC-ωPBE-D3(BJ)": 36.0, "CCSD(T)": 35.6}, {"member": "Ga", "note": "[Ga(H₂O)₆]³⁺ + C₃H₃N₂⁻ ⇌ [Ga(C₃H₄N₂)(OH)(H₂O)₄]²⁺ + H₂O.", "ωB97M-V": 27.0, "PBE0-D3(BJ)": 27.7, "r²SCAN-D4": 27.1, "LC-ωPBE-D3(BJ)": 29.1, "CCSD(T)": 27.6}, {"member": "Ru", "note": "[Ru(H₂O)₆]³⁺ + C₃H₃N₂⁻ ⇌ [Ru(C₃H₄N₂)(OH)(H₂O)₄]²⁺ + H₂O.", "ωB97M-V": 35.3, "PBE0-D3(BJ)": 37.5, "r²SCAN-D4": 38.5, "LC-ωPBE-D3(BJ)": 37.4}, {"member": "Rh", "note": "[Rh(H₂O)₆]³⁺ + C₃H₃N₂⁻ ⇌ [Rh(C₃H₄N₂)(OH)(H₂O)₄]²⁺ + H₂O.", "ωB97M-V": 34.7, "PBE0-D3(BJ)": 36.4, "r²SCAN-D4": 36.8, "LC-ωPBE-D3(BJ)": 37.2, "CCSD(T)": 37.1}, {"member": "In", "note": "[In(H₂O)₆]³⁺ + C₃H₃N₂⁻ ⇌ [In(C₃H₄N₂)(OH)(H₂O)₄]²⁺ + H₂O.", "ωB97M-V": 24.1, "PBE0-D3(BJ)": 25.1, "r²SCAN-D4": 24.7, "LC-ωPBE-D3(BJ)": 26.2, "CCSD(T)": 24.5}, {"member": "Ir", "note": "[Ir(H₂O)₆]³⁺ + C₃H₃N₂⁻ ⇌ [Ir(C₃H₄N₂)(OH)(H₂O)₄]²⁺ + H₂O.", "ωB97M-V": 34.3, "PBE0-D3(BJ)": 36.4, "r²SCAN-D4": 36.9, "LC-ωPBE-D3(BJ)": 36.6, "CCSD(T)": 36.3}, {"member": "Au", "note": "[Au(H₂O)₄]³⁺ + C₃H₃N₂⁻ ⇌ [Au(C₃H₄N₂)(OH)(H₂O)₂]²⁺ + H₂O.", "ωB97M-V": 54.5, "PBE0-D3(BJ)": 56.6, "r²SCAN-D4": 56.0, "LC-ωPBE-D3(BJ)": 57.1, "CCSD(T)": 57.8}, {"member": "Bi", "note": "[Bi(H₂O)₈]³⁺ + C₃H₃N₂⁻ ⇌ [Bi(C₃H₄N₂)(OH)(H₂O)₅]²⁺ + 2 H₂O.", "ωB97M-V": 22.0, "PBE0-D3(BJ)": 23.0, "r²SCAN-D4": 21.5, "LC-ωPBE-D3(BJ)": 24.8, "CCSD(T)": 24.4}], "agreement": {"margin": 0.5, "all methods": {"on_each_member's_sign": {"agree": 10, "disagree": 0}, "on_each_pair's_order": {"agree": 42, "disagree": 0, "too_close_to_tell": 3}}, "PBE0-D3(BJ) against ωB97M-V": {"on_each_member's_sign": {"agree": 10, "disagree": 0}, "on_each_pair's_order": {"agree": 44, "disagree": 0, "too_close_to_tell": 1}, "mean_difference": 1.43, "mean_absolute_difference_as_percent_of_the_mean_size": 4.4, "mean_absolute_difference_in_changes_between_members_as_percent_of_their_mean_size": 6.6}, "r²SCAN-D4 against ωB97M-V": {"on_each_member's_sign": {"agree": 10, "disagree": 0}, "on_each_pair's_order": {"agree": 44, "disagree": 0, "too_close_to_tell": 1}, "mean_difference": 1.41, "mean_absolute_difference_as_percent_of_the_mean_size": 4.7, "mean_absolute_difference_in_changes_between_members_as_percent_of_their_mean_size": 13.8}, "LC-ωPBE-D3(BJ) against ωB97M-V": {"on_each_member's_sign": {"agree": 10, "disagree": 0}, "on_each_pair's_order": {"agree": 43, "disagree": 0, "too_close_to_tell": 2}, "mean_difference": 2.54, "mean_absolute_difference_as_percent_of_the_mean_size": 7.9, "mean_absolute_difference_in_changes_between_members_as_percent_of_their_mean_size": 5.2}, "CCSD(T) against ωB97M-V": {"on_each_member's_sign": {"agree": 7, "disagree": 0}, "on_each_pair's_order": {"agree": 19, "disagree": 0, "too_close_to_tell": 2}, "mean_difference": 2.01, "mean_absolute_difference_as_percent_of_the_mean_size": 6.2, "mean_absolute_difference_in_changes_between_members_as_percent_of_their_mean_size": 11.0}}}, {"quantity": "the product's shortest bond from the centre to that ligand, in Å", "methods_and_checks": ["B3LYP-D4 in C-PCM water, with no outer waters. Each species' form was chosen by ωB97M-V, allowing for outer waters, and so needn't be its lowest without them, or in another method."], "members": [{"member": "Cr", "note": "In [Cr(C₃H₄N₂)(OH)(H₂O)₄]²⁺.", "B3LYP-D4": 2.023}, {"member": "Fe", "note": "In [Fe(C₃H₄N₂)(OH)(H₂O)₄]²⁺.", "B3LYP-D4": 2.065}, {"member": "Co", "note": "In [Co(C₃H₄N₂)(OH)(H₂O)₄]²⁺.", "B3LYP-D4": 1.898}, {"member": "Ga", "note": "In [Ga(C₃H₄N₂)(OH)(H₂O)₄]²⁺.", "B3LYP-D4": 1.997}, {"member": "Ru", "note": "In [Ru(C₃H₄N₂)(OH)(H₂O)₄]²⁺.", "B3LYP-D4": 2.037}, {"member": "Rh", "note": "In [Rh(C₃H₄N₂)(OH)(H₂O)₄]²⁺.", "B3LYP-D4": 1.992}, {"member": "In", "note": "In [In(C₃H₄N₂)(OH)(H₂O)₄]²⁺.", "B3LYP-D4": 2.169}, {"member": "Ir", "note": "In [Ir(C₃H₄N₂)(OH)(H₂O)₄]²⁺.", "B3LYP-D4": 2.011}, {"member": "Au", "note": "In [Au(C₃H₄N₂)(OH)(H₂O)₂]²⁺.", "B3LYP-D4": 1.979}, {"member": "Bi", "note": "In [Bi(C₃H₄N₂)(OH)(H₂O)₅]²⁺.", "B3LYP-D4": 2.395}]}]}